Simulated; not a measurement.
{"material": "amorphous Y₂O₃ on AlGaAs₂", "family": "amorphous insulators on silicon, germanium and other cubic channels", "design": {"channel": "AlGaAs2", "host": "Y", "guest": null, "share": 0.1, "nitrogen": 0}, "what": "one periodic stack of amorphous Y₂O₃ and AlGaAs₂(001), with two interfaces", "formula": "Al24Ga24Y50As40O87", "method": "A stack is periodic, with two abrupt interfaces on AlGaAs₂(001), and has no native oxide, interlayer, hydrogen or fixed charge. Both of the channel's faces end in Al and Ga. The insulator has just enough extra anions to take the electrons of the faces' cut bonds. The channel is an unstrained, ordered cell of eight atoms, and not a random alloy. The insulator was melted and quenched between the faces by the learned potential PET-MAD, with every mass set to 25 u, under restraints that keep the channel whole, its back bonds free of anions, the anions apart and the film unpolarised. Then r²SCAN relaxed it for up to about eight steps at one k-point, with the channel's inner planes held, and lined up the two sides by the potentials at their atoms. The insulator's edges are medians over 6 cells of the glass alone, which PET-MAD quenched and r²SCAN relaxed. They are from PBE0 with 1/ε∞ of exact exchange, in one snapshot of PET-MAD's zero-point and 300 K vibrations. The channel's edges are HSE06's at r²SCAN's lattice, with the valence edge raised as spin–orbit coupling raises r²SCAN's. The code is our DFT code, but for the channel's lattice and spin–orbit shift and the glass's ε∞, which are VASP's.", "check_against_measurements": {"summary": "This method failed its check, against internal photoemission from one group on 12 channels and photoemission from seven groups on silicon. Between channels, a change in the insulator's conduction edge over the channel's valence edge was 0.68 eV off (root mean square), where 0.5 was allowed and predicting no change gives 0.70. A change of insulator was 0.69 eV off for electrons, against 0.64, and 0.87 for holes, against 0.92. Without silica, both were about twice as far off as predicting no change. Against internal photoemission, the conduction edges of insulators other than silica lay 0.5 eV too low on silicon, on average, and 0.5 eV too high on germanium. Barriers for holes were 0.7 eV too high on average, and Al₂O₃'s and HfO₂'s on silicon 0.9 to 2.3 eV too high. Nine of the alloy channels weren't compared, SiGe among them. The channel's gap, which the barrier for electrons subtracts, is unchecked, as are the density, the permittivity and the bonds.", "properties": {}}, "caveats": ["The potential feels no long-range field, and it sets where the ions near the interface end up, and so the interface's dipole. Melting eight pairs again in r²SCAN moved their mean barriers by up to 0.7 eV, and the standard errors leave that out.", "A stack has a gap if r²SCAN gives it over 0.3 eV at its one k-point. The others are averaged in, and the mean is unsound if they are the majority.", "By our own rule, a cell is partly crystallised if its cations' strongest Bragg peak is over half a perfect crystal's. Glassy ones have 0.15 to 0.4 of it, and some lie between.", "The hybrid's gaps of these glasses can miss those of real films by about 2 eV either way. Silica's is 9.9 eV against a measured 8.9 (Afanas'ev and Stesmans, 2000)."], "this_stack": {"electron_barrier_ev": 0.786, "hole_barrier_ev": 2.944, "r2scan_gap_at_one_k_point_ev": 1.943}, "mean_of_all_stacks": {"electron_barrier_ev": 1.066, "hole_barrier_ev": 2.662, "percent_with_a_gap": 100.0}, "partly_crystallised": false, "strongest_bragg_peak_of_the_cations": 0.36, "mean_atom_of_the_channel_faces": {"bonds_to_insulator_anions": 2.125, "bonds_to_insulator_cations": 0.0, "bonds_along_the_face": 0.0, "share_with_under_four_bonds": 0.062}, "largest_force_left_ev_angstrom": 0.044, "quench_ps": 13.8, "structure_from_learned_potential": {"lattice_angstrom": [[11.347, 0.0, 0.0], [0.0, 11.347, 0.0], [0.0, 0.0, 31.813]], "sites_fractional": [["Al", 0.0423, 0.0098, 0.4503], ["Ga", 0.2376, 0.2338, 0.4394], ["Al", 0.0269, 0.542, 0.4434], ["Ga", 0.245, 0.7437, 0.4385], ["Al", 0.5496, 0.0377, 0.4805], ["Ga", 0.7464, 0.2352, 0.4426], ["Al", 0.5197, 0.5159, 0.4709], ["Ga", 0.7253, 0.7523, 0.4498], ["As", 0.1215, 0.3834, 0.4003], ["As", 0.3927, 0.1169, 0.409], ["As", 0.1275, 0.8794, 0.3976], ["As", 0.3884, 0.6167, 0.4031], ["As", 0.618, 0.381, 0.4079], ["As", 0.8867, 0.115, 0.4042], ["As", 0.6092, 0.8895, 0.4085], ["As", 0.8682, 0.6348, 0.404], ["Al", 0.9984, 0.2496, 0.3571], ["Ga", 0.2615, 0.0066, 0.3579], ["Al", 0.9973, 0.7522, 0.3565], ["Ga", 0.2578, 0.5059, 0.3565], ["Al", 0.5, 0.2516, 0.3602], ["Ga", 0.7468, 0.9952, 0.3598], ["Al", 0.5008, 0.7538, 0.3592], ["Ga", 0.7462, 0.4968, 0.359], ["As", 0.1246, 0.125, 0.3121], ["As", 0.3754, 0.375, 0.3121], ["As", 0.1246, 0.625, 0.3121], ["As", 0.3754, 0.875, 0.3121], ["As", 0.6246, 0.125, 0.3121], ["As", 0.8754, 0.375, 0.3121], ["As", 0.6246, 0.625, 0.3121], ["As", 0.8754, 0.875, 0.3121], ["Al", 0.0, 0.0, 0.2675], ["Ga", 0.25, 0.25, 0.2675], ["Al", 0.0, 0.5, 0.2675], ["Ga", 0.25, 0.75, 0.2675], ["Al", 0.5, 0.0, 0.2675], ["Ga", 0.75, 0.25, 0.2675], ["Al", 0.5, 0.5, 0.2675], ["Ga", 0.75, 0.75, 0.2675], ["As", 0.1246, 0.375, 0.2229], ["As", 0.3754, 0.125, 0.2229], ["As", 0.1246, 0.875, 0.2229], ["As", 0.3754, 0.625, 0.2229], ["As", 0.6246, 0.375, 0.2229], ["As", 0.8754, 0.125, 0.2229], ["As", 0.6246, 0.875, 0.2229], ["As", 0.8754, 0.625, 0.2229], ["Al", 0.0, 0.25, 0.1783], ["Ga", 0.25, 0.0, 0.1783], ["Al", 0.0, 0.75, 0.1783], ["Ga", 0.25, 0.5, 0.1783], ["Al", 0.5, 0.25, 0.1783], ["Ga", 0.75, 0.0, 0.1783], ["Al", 0.5, 0.75, 0.1783], ["Ga", 0.75, 0.5, 0.1783], ["As", 0.1246, 0.125, 0.1338], ["As", 0.3754, 0.375, 0.1338], ["As", 0.1246, 0.625, 0.1338], ["As", 0.3754, 0.875, 0.1338], ["As", 0.6246, 0.125, 0.1338], ["As", 0.8754, 0.375, 0.1338], ["As", 0.6246, 0.625, 0.1338], ["As", 0.8754, 0.875, 0.1338], ["Al", 0.001, 0.0012, 0.0869], ["Ga", 0.2478, 0.2538, 0.088], ["Al", 0.9976, 0.5045, 0.0889], ["Ga", 0.2441, 0.7536, 0.086], ["Al", 0.4896, 0.0076, 0.0904], ["Ga", 0.7554, 0.25, 0.0897], ["Al", 0.5018, 0.4986, 0.0881], ["Ga", 0.7514, 0.7479, 0.0907], ["As", 0.1228, 0.3841, 0.0436], ["As", 0.3699, 0.1317, 0.0406], ["As", 0.1078, 0.8717, 0.0369], ["As", 0.3787, 0.6253, 0.0436], ["As", 0.6314, 0.3721, 0.0442], ["As", 0.8908, 0.1415, 0.0435], ["As", 0.6142, 0.8715, 0.0529], ["As", 0.8762, 0.6302, 0.041], ["Al", 0.9952, 0.2865, 0.9913], ["Ga", 0.2522, 0.988, 0.9972], ["Al", 0.0143, 0.7146, 0.9863], ["Ga", 0.2359, 0.524, 0.9997], ["Al", 0.538, 0.2238, 0.9995], ["Ga", 0.7388, 0.0115, 0.0196], ["Al", 0.477, 0.7783, 0.0031], ["Ga", 0.7747, 0.4758, 0.0001], ["O", 0.4748, 0.0612, 0.6486], ["O", 0.5498, 0.4588, 0.6598], ["Y", 0.6471, 0.8859, 0.8406], ["O", 0.7022, 0.0826, 0.5696], ["Y", 0.8647, 0.8353, 0.7412], ["Y", 0.2679, 0.0478, 0.6432], ["O", 0.1208, 0.1364, 0.4658], ["O", 0.278, 0.4588, 0.9481], ["O", 0.8051, 0.8061, 0.4967], ["O", 0.3062, 0.8302, 0.4831], ["Y", 0.4665, 0.758, 0.5131], ["Y", 0.0451, 0.1082, 0.7845], ["Y", 0.7227, 0.7389, 0.5821], ["O", 0.7591, 0.0031, 0.7068], ["O", 0.638, 0.1129, 0.988], ["Y", 0.1989, 0.5978, 0.9031], ["O", 0.3099, 0.2443, 0.8811], ["Y", 0.2893, 0.2669, 0.947], ["Y", 0.1446, 0.8693, 0.722], ["Y", 0.602, 0.9159, 0.6816], ["O", 0.6716, 0.0736, 0.8315], ["Y", 0.8637, 0.3534, 0.7405], ["O", 0.1017, 0.7223, 0.8614], ["Y", 0.5249, 0.2579, 0.6627], ["Y", 0.0281, 0.5802, 0.7015], ["Y", 0.534, 0.3653, 0.7619], ["O", 0.8945, 0.3904, 0.9717], ["Y", 0.6051, 0.4003, 0.9103], ["O", 0.0023, 0.4658, 0.7634], ["O", 0.5705, 0.4183, 0.5108], ["O", 0.3445, 0.5743, 0.6277], ["O", 0.324, 0.4299, 0.5648], ["Y", 0.7338, 0.7492, 0.952], ["Y", 0.4883, 0.1397, 0.8602], ["O", 0.1296, 0.6433, 0.4675], ["O", 0.8567, 0.6109, 0.5541], ["O", 0.7537, 0.8478, 0.8945], ["O", 0.0618, 0.9604, 0.8543], ["Y", 0.0087, 0.2834, 0.4998], ["O", 0.2144, 0.224, 0.782], ["O", 0.2553, 0.3193, 0.4898], ["O", 0.3404, 0.73, 0.8815], ["O", 0.5342, 0.6666, 0.5707], ["Y", 0.3523, 0.071, 0.7698], ["O", 0.8376, 0.1968, 0.7842], ["O", 0.8113, 0.3104, 0.4913], ["Y", 0.9214, 0.1018, 0.6817], ["Y", 0.6838, 0.5787, 0.6924], ["Y", 0.0391, 0.8262, 0.6214], ["O", 0.9286, 0.7036, 0.9398], ["O", 0.717, 0.5376, 0.9483], ["O", 0.3781, 0.8739, 0.567], ["O", 0.1903, 0.968, 0.7786], ["Y", 0.3849, 0.5305, 0.6935], ["Y", 0.9765, 0.7348, 0.5192], ["O", 0.7761, 0.411, 0.8698], ["Y", 0.1857, 0.3308, 0.8396], ["O", 0.3291, 0.7529, 0.7851], ["Y", 0.4004, 0.7552, 0.6216], ["O", 0.6444, 0.2208, 0.8958], ["O", 0.5033, 0.2707, 0.5912], ["O", 0.9509, 0.1416, 0.5393], ["Y", 0.5291, 0.0081, 0.5784], ["O", 0.2331, 0.8537, 0.6544], ["O", 0.7254, 0.4092, 0.5715], ["O", 0.7864, 0.9204, 0.9751], ["O", 0.093, 0.3538, 0.56], ["O", 0.4968, 0.1983, 0.793], ["Y", 0.2291, 0.4963, 0.5101], ["O", 0.257, 0.0827, 0.7086], ["O", 0.4015, 0.3295, 0.7111], ["O", 0.0376, 0.5593, 0.6302], ["O", 0.9889, 0.7719, 0.6847], ["O", 0.63, 0.6325, 0.478], ["O", 0.0459, 0.7238, 0.7616], ["O", 0.1401, 0.6366, 0.9719], ["O", 0.5975, 0.8603, 0.6177], ["O", 0.6815, 0.1198, 0.4789], ["Y", 0.4008, 0.8821, 0.9193], ["O", 0.2085, 0.2557, 0.6403], ["O", 0.0927, 0.2289, 0.955], ["Y", 0.3379, 0.2412, 0.548], ["O", 0.2428, 0.5165, 0.8324], ["O", 0.5786, 0.9156, 0.5141], ["O", 0.9825, 0.4842, 0.4918], ["O", 0.7458, 0.6221, 0.6323], ["O", 0.4695, 0.5532, 0.7572], ["O", 0.0501, 0.0224, 0.6381], ["O", 0.4738, 0.1266, 0.5193], ["Y", 0.191, 0.449, 0.6184], ["Y", 0.7114, 0.0443, 0.927], ["Y", 0.8127, 0.2187, 0.8528], ["O", 0.6478, 0.2538, 0.7185], ["Y", 0.4072, 0.6095, 0.827], ["O", 0.0245, 0.9258, 0.4962], ["O", 0.8566, 0.4889, 0.6896], ["O", 0.8181, 0.8659, 0.807], ["Y", 0.0524, 0.589, 0.8123], ["O", 0.374, 0.9905, 0.8393], ["O", 0.1246, 0.7787, 0.5612], ["Y", 0.7712, 0.4952, 0.5093], ["O", 0.5231, 0.9599, 0.7478], ["O", 0.5413, 0.4776, 0.8514], ["O", 0.0292, 0.2154, 0.8468], ["O", 0.5467, 0.9814, 0.8985], ["Y", 0.8673, 0.4716, 0.6156], ["O", 0.9906, 0.9802, 0.7337], ["O", 0.7086, 0.4638, 0.7649], ["Y", 0.6726, 0.1022, 0.7628], ["Y", 0.5096, 0.4784, 0.5846], ["Y", 0.2126, 0.9267, 0.5317], ["Y", 0.0472, 0.1897, 0.5959], ["Y", 0.0659, 0.0991, 0.901], ["O", 0.469, 0.7268, 0.6868], ["O", 0.3667, 0.8741, 0.988], ["O", 0.0659, 0.4676, 0.8805], ["Y", 0.6552, 0.2484, 0.5391], ["O", 0.5403, 0.7603, 0.9537], ["O", 0.2327, 0.0919, 0.572], ["O", 0.6914, 0.7564, 0.7215], ["O", 0.4809, 0.2967, 0.9562], ["O", 0.878, 0.1031, 0.9033], ["Y", 0.708, 0.5573, 0.8234], ["O", 0.3943, 0.5773, 0.4966], ["O", 0.1966, 0.4755, 0.6933], ["Y", 0.1998, 0.2792, 0.7115], ["O", 0.013, 0.2227, 0.7245], ["O", 0.9142, 0.2611, 0.6383], ["O", 0.5829, 0.7146, 0.8168], ["O", 0.8846, 0.857, 0.5772], ["Y", 0.2268, 0.8581, 0.8324], ["Y", 0.9287, 0.8186, 0.8631], ["Y", 0.9013, 0.5108, 0.9081], ["O", 0.248, 0.0304, 0.9399], ["Y", 0.8297, 0.9931, 0.5288], ["Y", 0.4986, 0.7604, 0.7538], ["O", 0.8776, 0.6269, 0.8475]]}, "structure_after_r2scan": {"lattice_angstrom": [[11.347, 0.0, 0.0], [0.0, 11.347, 0.0], [0.0, 0.0, 31.813]], "sites_fractional": [["Al", 0.0396, 0.0059, 0.449], ["Ga", 0.2318, 0.2328, 0.4382], ["Al", 0.0248, 0.5369, 0.4419], ["Ga", 0.2433, 0.7387, 0.4376], ["Al", 0.5491, 0.0315, 0.4787], ["Ga", 0.7451, 0.23, 0.4418], ["Al", 0.5155, 0.5105, 0.4693], ["Ga", 0.7235, 0.7455, 0.4485], ["As", 0.1202, 0.3816, 0.3986], ["As", 0.3885, 0.1163, 0.4089], ["As", 0.1278, 0.8765, 0.397], ["As", 0.3879, 0.6142, 0.4025], ["As", 0.6169, 0.3762, 0.4075], ["As", 0.8855, 0.1118, 0.4033], ["As", 0.609, 0.8854, 0.4078], ["As", 0.867, 0.6316, 0.4029], ["Al", 0.9966, 0.2476, 0.3567], ["Ga", 0.2604, 0.0056, 0.3578], ["Al", 0.9964, 0.751, 0.3564], ["Ga", 0.2571, 0.5045, 0.3561], ["Al", 0.4974, 0.2491, 0.36], ["Ga", 0.7452, 0.9931, 0.3595], ["Al", 0.4998, 0.7521, 0.3588], ["Ga", 0.7446, 0.494, 0.359], ["As", 0.1246, 0.125, 0.3121], ["As", 0.3754, 0.375, 0.3121], ["As", 0.1246, 0.625, 0.3121], ["As", 0.3754, 0.875, 0.3121], ["As", 0.6246, 0.125, 0.3121], ["As", 0.8754, 0.375, 0.3121], ["As", 0.6246, 0.625, 0.3121], ["As", 0.8754, 0.875, 0.3121], ["Al", 0.0, 0.0, 0.2675], ["Ga", 0.25, 0.25, 0.2675], ["Al", 0.0, 0.5, 0.2675], ["Ga", 0.25, 0.75, 0.2675], ["Al", 0.5, 0.0, 0.2675], ["Ga", 0.75, 0.25, 0.2675], ["Al", 0.5, 0.5, 0.2675], ["Ga", 0.75, 0.75, 0.2675], ["As", 0.1246, 0.375, 0.2229], ["As", 0.3754, 0.125, 0.2229], ["As", 0.1246, 0.875, 0.2229], ["As", 0.3754, 0.625, 0.2229], ["As", 0.6246, 0.375, 0.2229], ["As", 0.8754, 0.125, 0.2229], ["As", 0.6246, 0.875, 0.2229], ["As", 0.8754, 0.625, 0.2229], ["Al", 0.0, 0.25, 0.1783], ["Ga", 0.25, 0.0, 0.1783], ["Al", 0.0, 0.75, 0.1783], ["Ga", 0.25, 0.5, 0.1783], ["Al", 0.5, 0.25, 0.1783], ["Ga", 0.75, 0.0, 0.1783], ["Al", 0.5, 0.75, 0.1783], ["Ga", 0.75, 0.5, 0.1783], ["As", 0.1246, 0.125, 0.1338], ["As", 0.3754, 0.375, 0.1338], ["As", 0.1246, 0.625, 0.1338], ["As", 0.3754, 0.875, 0.1338], ["As", 0.6246, 0.125, 0.1338], ["As", 0.8754, 0.375, 0.1338], ["As", 0.6246, 0.625, 0.1338], ["As", 0.8754, 0.875, 0.1338], ["Al", 0.0026, 0.999, 0.0864], ["Ga", 0.2489, 0.2525, 0.088], ["Al", 0.9991, 0.5019, 0.0884], ["Ga", 0.2457, 0.7514, 0.086], ["Al", 0.4914, 0.0055, 0.0902], ["Ga", 0.756, 0.2487, 0.0894], ["Al", 0.5032, 0.4968, 0.0878], ["Ga", 0.753, 0.746, 0.0907], ["As", 0.1235, 0.3799, 0.0427], ["As", 0.3712, 0.1291, 0.04], ["As", 0.1087, 0.8664, 0.0358], ["As", 0.3781, 0.6212, 0.0429], ["As", 0.631, 0.3684, 0.0428], ["As", 0.8911, 0.1391, 0.043], ["As", 0.6153, 0.868, 0.0525], ["As", 0.8761, 0.6259, 0.0396], ["Al", 0.9963, 0.2811, 0.9905], ["Ga", 0.2554, 0.9828, 0.9968], ["Al", 0.0156, 0.708, 0.985], ["Ga", 0.2369, 0.5178, 0.9982], ["Al", 0.5395, 0.2179, 0.9982], ["Ga", 0.7411, 0.0069, 0.0184], ["Al", 0.479, 0.7732, 0.0029], ["Ga", 0.7758, 0.4701, 0.9985], ["O", 0.4709, 0.0527, 0.6467], ["O", 0.5468, 0.4494, 0.658], ["Y", 0.6475, 0.8752, 0.84], ["O", 0.6987, 0.0746, 0.5682], ["Y", 0.8629, 0.8267, 0.7401], ["Y", 0.2636, 0.0404, 0.6418], ["O", 0.1163, 0.1339, 0.4639], ["O", 0.2781, 0.4497, 0.9466], ["O", 0.8024, 0.8004, 0.4953], ["O", 0.3045, 0.8251, 0.4821], ["Y", 0.464, 0.7521, 0.5123], ["Y", 0.0444, 0.1002, 0.7835], ["Y", 0.7197, 0.7325, 0.5809], ["O", 0.7568, 0.9929, 0.7057], ["O", 0.6398, 0.1076, 0.9862], ["Y", 0.1994, 0.5883, 0.9019], ["O", 0.3091, 0.2345, 0.8802], ["Y", 0.2902, 0.2568, 0.9467], ["Y", 0.142, 0.8614, 0.7208], ["Y", 0.599, 0.9066, 0.6804], ["O", 0.6704, 0.0623, 0.8299], ["Y", 0.8626, 0.3447, 0.7387], ["O", 0.1026, 0.7123, 0.8593], ["Y", 0.5217, 0.2489, 0.6613], ["Y", 0.0253, 0.5732, 0.7005], ["Y", 0.5329, 0.3568, 0.7606], ["O", 0.896, 0.3847, 0.97], ["Y", 0.6064, 0.3912, 0.909], ["O", 0.9999, 0.4579, 0.7614], ["O", 0.5658, 0.4124, 0.5094], ["O", 0.3429, 0.5664, 0.6262], ["O", 0.319, 0.4218, 0.5638], ["Y", 0.7354, 0.7421, 0.9525], ["Y", 0.4865, 0.1309, 0.8592], ["O", 0.128, 0.6381, 0.4654], ["O", 0.8531, 0.6043, 0.5529], ["O", 0.7518, 0.8365, 0.8937], ["O", 0.0632, 0.95, 0.8545], ["Y", 0.0054, 0.2791, 0.4997], ["O", 0.213, 0.2159, 0.781], ["O", 0.2476, 0.3159, 0.4893], ["O", 0.3405, 0.7212, 0.8801], ["O", 0.5323, 0.659, 0.5694], ["Y", 0.3508, 0.0629, 0.7689], ["O", 0.8345, 0.1883, 0.7824], ["O", 0.808, 0.3062, 0.49], ["Y", 0.9195, 0.0921, 0.6811], ["Y", 0.6809, 0.57, 0.6909], ["Y", 0.0375, 0.8157, 0.6203], ["O", 0.9309, 0.6973, 0.9379], ["O", 0.7179, 0.5304, 0.9459], ["O", 0.3756, 0.8666, 0.5656], ["O", 0.1881, 0.9594, 0.7773], ["Y", 0.3827, 0.5215, 0.6919], ["Y", 0.9729, 0.7287, 0.5182], ["O", 0.7768, 0.4019, 0.8683], ["Y", 0.1847, 0.3216, 0.8393], ["O", 0.3296, 0.7438, 0.7844], ["Y", 0.3987, 0.7476, 0.6204], ["O", 0.6454, 0.2116, 0.8933], ["O", 0.5004, 0.2626, 0.5894], ["O", 0.9474, 0.1352, 0.5382], ["Y", 0.5251, 0.0023, 0.5771], ["O", 0.2304, 0.8458, 0.6527], ["O", 0.7228, 0.4024, 0.5703], ["O", 0.788, 0.9148, 0.9737], ["O", 0.0833, 0.3494, 0.5609], ["O", 0.496, 0.19, 0.7917], ["Y", 0.2239, 0.4931, 0.5099], ["O", 0.255, 0.0754, 0.7073], ["O", 0.3991, 0.3215, 0.7096], ["O", 0.0356, 0.5558, 0.6291], ["O", 0.9856, 0.7655, 0.6836], ["O", 0.6269, 0.6265, 0.4764], ["O", 0.045, 0.7138, 0.7595], ["O", 0.141, 0.6299, 0.9699], ["O", 0.5933, 0.853, 0.616], ["O", 0.6816, 0.1127, 0.4777], ["Y", 0.401, 0.8724, 0.9192], ["O", 0.2041, 0.2475, 0.6394], ["O", 0.0921, 0.2229, 0.9535], ["Y", 0.336, 0.2345, 0.546], ["O", 0.2433, 0.5063, 0.8303], ["O", 0.5758, 0.9096, 0.5125], ["O", 0.9806, 0.4797, 0.4903], ["O", 0.7425, 0.6149, 0.6309], ["O", 0.4689, 0.5446, 0.755], ["O", 0.0475, 0.0135, 0.6367], ["O", 0.4724, 0.1208, 0.5172], ["Y", 0.1867, 0.4408, 0.6177], ["Y", 0.7101, 0.0351, 0.9257], ["Y", 0.8121, 0.2088, 0.8515], ["O", 0.6434, 0.244, 0.7169], ["Y", 0.4074, 0.601, 0.8263], ["O", 0.0228, 0.9202, 0.4947], ["O", 0.8545, 0.4808, 0.6877], ["O", 0.8189, 0.8541, 0.8064], ["Y", 0.053, 0.5795, 0.8111], ["O", 0.3735, 0.9834, 0.8364], ["O", 0.1225, 0.77, 0.5597], ["Y", 0.7654, 0.4894, 0.5086], ["O", 0.5201, 0.9513, 0.7459], ["O", 0.5416, 0.4669, 0.8492], ["O", 0.0289, 0.2051, 0.8455], ["O", 0.545, 0.9725, 0.8968], ["Y", 0.865, 0.4666, 0.614], ["O", 0.9883, 0.9722, 0.7328], ["O", 0.708, 0.4556, 0.7631], ["Y", 0.6694, 0.0931, 0.7616], ["Y", 0.5052, 0.471, 0.5836], ["Y", 0.2093, 0.9193, 0.5306], ["Y", 0.0433, 0.1818, 0.5952], ["Y", 0.0654, 0.0906, 0.9006], ["O", 0.4682, 0.7189, 0.6853], ["O", 0.3683, 0.868, 0.9872], ["O", 0.0658, 0.4596, 0.8783], ["Y", 0.6525, 0.2418, 0.5378], ["O", 0.542, 0.7544, 0.9533], ["O", 0.2306, 0.0856, 0.5704], ["O", 0.6902, 0.7472, 0.7203], ["O", 0.4829, 0.2867, 0.9538], ["O", 0.877, 0.0923, 0.9013], ["Y", 0.7085, 0.5472, 0.8222], ["O", 0.3898, 0.5715, 0.4954], ["O", 0.1936, 0.4673, 0.6915], ["Y", 0.1975, 0.2711, 0.7107], ["O", 0.0119, 0.2137, 0.7235], ["O", 0.9123, 0.2512, 0.6383], ["O", 0.5836, 0.7042, 0.8153], ["O", 0.8837, 0.8487, 0.5754], ["Y", 0.2271, 0.85, 0.8315], ["Y", 0.9292, 0.808, 0.8634], ["Y", 0.9011, 0.5027, 0.907], ["O", 0.2508, 0.0242, 0.9391], ["Y", 0.8267, 0.9858, 0.5273], ["Y", 0.4983, 0.7508, 0.7528], ["O", 0.8781, 0.6168, 0.8459]]}, "definitions": "The barrier for holes is the channel's valence edge less the insulator's, and that for electrons is the insulator's conduction edge less the channel's. By our own rule, the glass's valence edge passes over one filled level for every 20 anions, which in oxides usually puts it 0.2 to 0.7 eV under the highest, and with nitrogen can put it further. Its conduction edge passes over up to as many empty levels that are spread over fewer than ten atoms.", "run_times": ["r²SCAN and HSE06 on the channel's crystal in our DFT code (8 atoms): 41 s on 16 vCPUs (AMD EPYC).", "melt, quench and vibrations of the glass with PET-MAD, 6 runs (100 atoms): 794 to 1,457 s each on 4 vCPUs (AMD EPYC, Intel Xeon).", "r²SCAN relaxation of the glass in our DFT code, 6 runs (100 atoms): 71 to 793 s each on 16 vCPUs (AMD EPYC, Intel Xeon).", "levels of the glass in our DFT code, once with HSE06 and twice with dielectric-dependent PBE0, 6 runs (100 atoms): 268 to 374 s each on 16 vCPUs (AMD EPYC, Intel Xeon).", "melt and quench of the insulator on the channel with PET-MAD, 10 runs (225 atoms): 452 to 1,203 s each on 16 vCPUs (AMD EPYC, Intel Xeon).", "r²SCAN relaxation of the stack in our DFT code, 10 runs (225 atoms): 166 to 620 s each on 16 vCPUs (AMD EPYC, Intel Xeon)."]}